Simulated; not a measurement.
{"formula": "HfZrPd2Cu2Al2", "space_group": "P-4m2", "property": "optical response and colour of a metal", "method": {"name": "r²SCAN", "program": "dft", "known_error": "In our tests on 21 metals, its reflectance near 633 nm missed the measured one by 4 percentage points in the median, but by 19 to 28 in copper, TiN and AuAl₂, and in an earlier test by 38 in VN."}, "notes": ["The spectrum is that of independent particles, without local fields or spin–orbit coupling. The free electrons' damping isn't calculated, but taken as 0.1 eV. The transitions between bands are smeared by 0.1 eV, and their lifetimes, which would smooth peaks and dips, are left out.", "A reflectance is a flat surface's at normal incidence, and the colour is that of its mirror reflection in daylight. They and ε are means over polarisations. The film is free-standing and has that mean ε, and the sunlight is AM1.5G. The sphere is far smaller than the wavelength, and a value for a range is a mean over photon energy. The dip is the lowest clear local minimum from 390 to 750 nm, and its place is only rough.", "r²SCAN puts the filled d bands of Cu too high, so any transitions from them begin too low, in a true metal by some tenths of an eV.", "The lowest plasmon is taken as the first energy at which ε₁ rises through zero with an ε₂ under 2, or under 5 if that zero is sharp. The strongest peak of energy loss can lie far higher. Over 8 eV ε₁ often grazes zero, so the plasmon can be many eV wide, and another zero could have counted. Its energy hasn't been tested against measurement."], "structure": {"cell": {"a": 4.456, "c": 6.312}, "sites": [["Hf", "1a", 0, 0, 0], ["Zr", "1c", 0.5, 0.5, 0.5], ["Pd", "2g", 0, 0.5, 0.2457], ["Cu", "2g", 0, 0.5, 0.7548], ["Al", "1b", 0.5, 0.5, 0], ["Al", "1d", 0, 0, 0.5]], "relaxed_in": "r²SCAN", "starting_structure": "a calculated one from the Open Quantum Materials Database"}, "values": {"unscreened_plasma_energy_of_free_electrons_eV": 3.99, "polarisation_of_plasmon_and_onset": "none, as they are those of the mean ε", "lowest_plasmon_eV": 15.13, "interband_onset_eV": null, "reflectance_percent": {"450 nm": 39, "550 nm": 39, "633 nm": 51, "650 nm": 53}, "permittivity_at_633_nm": {"ε1": -2.4, "ε2": 13}, "dip_in_reflectance": {"wavelength_nm": 400, "reflectance_percent": 35}, "interband_ε2": {"0.5 eV": 6.2, "0.75 eV": 31, "1 eV": 36, "1.25 eV": 30, "1.5 eV": 25, "2 eV": 12, "3 eV": 9.7, "5 eV": 13}, "plasmonic_quality_−ε1/ε2_at_633_nm": 0.17, "colour_CIELAB": {"L*": 70, "a*": 8, "b*": 3, "C*": 8}, "sunlight_absorbed_by_an_opaque_piece_percent": 48, "daylight_through_a_10_nm_film_percent": 38, "width_of_hyperbolic_range_eV": 0.0, "absorption_of_a_small_sphere_in_water_um2_per_um3": {"400 to 700 nm": 17, "700 to 1350 nm": 5.4}, "mean_interband_ε2_from_800_to_2500_nm": 28}, "ground_state": {"method": "r²SCAN", "program": "dft", "energy_above_hull_meV_per_atom": 18, "magnetic_order": "none"}, "notes_on_the_results": {"notes": ["The mean ε₁ first rises through zero at 0.55 eV, but with an ε₂ of 22 that is too damped to count as a plasmon. The lowest zero that is sharp, or has little loss, is the plasmon at 15.13 eV.", "Up to 8 eV, the mean ε₂ of the transitions between bands has local peaks of 36 at 1.0 eV and 15 at 3.8 eV. It is already over 1 at 0.3 eV, the lowest energy that is looked at, so no onset is given. A clear window, in which it stays under 1 just above the plasmon, is looked for only where the plasmon lies under 5 eV.", "The absorption of a small sphere of it in water has no strong, clear peak between 0.5 and 5 eV, but rises to 40 μm² per μm³ by 5 eV. The sphere's plasmon needs ε₁ near −3.5 and a small ε₂.", "From 1.23 eV to 1.31 eV, ε₁ is negative for one polarisation and positive for another. But to count as hyperbolic it has to be larger in size than ε₂ in both, and no such range is 0.05 eV wide. Within that stretch it comes nearest at 1.24 eV, where ε is 1.0 + 31i across c and −0.11 + 30i along c."]}, "run_times": {"this_property": ["r²SCAN single point with independent-particle optics (8 atoms, 490 k-points, 245-point k-mesh for the optics, 120 bands, k·p interpolation between the k-points): 90 s on 4 vCPUs (AMD EPYC)."]}}